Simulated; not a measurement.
{"formula": "YbRu2Al10", "space_group": "Cmcm", "property": "plasma frequency and Fermi velocity", "method": {"name": "r²SCAN", "program": "The DFT code and BoltzTraP2 26.3.1", "known_error": "In our tests on 28 metals, its plasma frequencies missed the measured ones by 13% in the median and were mostly too high, most of all in the magnets Fe and FeSn, at 1.7 and 2.6 times the measured."}, "notes": ["BoltzTraP2 interpolated the bands from 1547 irreducible k-points. The sums over the Fermi surface are at 300 K, without spin–orbit coupling. The plasma frequency is Drude's, unscreened. All electrons are taken to have one mean free path λ, which isn't calculated. Correlations that make electrons heavier are left out.", "The remaining notes are on the crystal's structure and ground state.", "r²SCAN binds trivalent Yb too weakly, by about 0.6 eV for each Yb atom beyond its usual error, and divalent YbCl₂ by 0.4, in our tests against measurement. It also puts Yb's filled 4f levels too high, which narrows the gap of a compound of divalent Yb or closes it."], "caution": "The crystal's structure or ground state is in some doubt; see the notes after the results.", "values": {"plasma_frequency_eV": 2.27, "rms_fermi_velocity_1e5_m_per_s": 2.88, "resistivity_times_mean_free_path_1e-16_ohm_m2": 30.0, "lowest_plasma_frequency_eV": 1.98, "highest_plasma_frequency_eV": 2.46, "resistivity_times_mean_free_path_along_best_axis_1e-16_ohm_m2": 25.7, "resistivity_times_mean_free_path_along_worst_axis_1e-16_ohm_m2": 39.8}, "structure": {"cell": {"a": 9.021, "b": 10.209, "c": 9.052}, "sites": [["Yb", "4c", 0, 0.123, 0.25], ["Ru", "8d", 0.25, 0.25, 0], ["Al", "8e", 0.2254, 0, 0], ["Al", "8f", 0, 0.1569, 0.5992], ["Al", "8f", 0, 0.376, 0.049], ["Al", "8g", 0.1512, 0.629, 0.25], ["Al", "8g", 0.2255, 0.3632, 0.25]], "relaxed_in": "r²SCAN", "starting_structure": "a calculated one from the Materials Project"}, "ground_state": {"method": "r²SCAN", "program": "dft", "energy_above_hull_meV_per_atom": 0, "magnetic_order": "none"}, "notes_on_the_results": {"notes": ["The plasma frequency is 2.46 eV along c, 2.34 along b and 1.98 along a, with a root mean square of 2.27. On their own k-mesh, these sums have 0.38 states per eV and atom at the Fermi level.", "The resistivity times λ is 25.7 × 10⁻¹⁶ Ω m² along c, 27.9 along b and 39.8 along a, with a harmonic mean of 30.0.", "The remaining notes are on the crystal's structure and ground state.", "Spin–orbit coupling takes the ground state's density of states at the Fermi level from 0.40 to 0.56 per eV per atom. So large a change may come from a sharp peak, and is then unreliable."]}, "run_times": {"this_property": ["r²SCAN single point with band energies, 10 runs (26 atoms, 108 k-points): from 21 s (bands at 42 k-points) to 2.0 min (bands at 773 k-points) on 16 vCPUs (AMD EPYC), summing to 11 min.", "BoltzTraP2, band interpolation and Boltzmann transport, 5 runs (26 atoms, 20 bands): from 3 s (42 irreducible k-points) to 17 s (1,547 irreducible k-points) on 4 vCPUs (AMD EPYC), summing to 33 s.", "Together these used 3.0 vCPU-hours."]}}